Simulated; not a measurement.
{"series": "Loss of X from Ta(NtBu)X3 as a radical, in the gas", "what_changes": "the ligand X", "about": "These values are gathered from the members' own records, and the series may have further members that aren't given here. A pair of members is compared in the methods that have both. The methods disagree on it if two put it in opposite orders, each by more than any stated margin, and it's otherwise too close to tell if one is within that margin. Signs are counted likewise. A percentage is null where the mean size is within the margin. Agreement between methods doesn't show that they're right.", "quantities": [{"quantity": "the reaction's enthalpy at 298 K, in kJ/mol", "methods_and_checks": ["Single points, in Gaussian bases, on PBE0-D3(BJ) structures, with shared vibrational and spin–orbit terms. CCSD(T) is in a triple-zeta basis, with MP2's correction to quadruple zeta. A member may never have been made. The check that follows covers only the members that are marked as within it. On 30 measured transition metals' bond enthalpies (nearly all to F, Cl or methyl, and none of them to Zr or Hf), ωB97M-V is off by a mean of 18 kJ/mol (4.8%), and passes the marks that were set beforehand."], "members": [{"member": "Ta(NtBu)H3 (X = H)", "ωB97M-V": 336.2, "PBE0-D3(BJ)": 324.0, "r²SCAN-D4": 327.1, "ωB97M(2)": 338.0, "CCSD(T)": 338.0}, {"member": "Ta(NtBu)Me3 (X = Me)", "note": "It's within the check.", "ωB97M-V": 341.7, "PBE0-D3(BJ)": 333.3, "r²SCAN-D4": 320.6, "ωB97M(2)": 343.2, "CCSD(T)": 336.9}, {"member": "Ta(NtBu)Et3 (X = Et)", "note": "It's within the check.", "ωB97M-V": 310.8, "PBE0-D3(BJ)": 299.9, "r²SCAN-D4": 285.9, "ωB97M(2)": 313.0, "CCSD(T)": 309.3}, {"member": "Ta(NtBu)F3 (X = F)", "note": "It's within the check.", "ωB97M-V": 621.9, "PBE0-D3(BJ)": 611.6, "r²SCAN-D4": 626.4, "ωB97M(2)": 620.0, "CCSD(T)": 624.4}, {"member": "Ta(NtBu)Cl3 (X = Cl)", "note": "It's within the check.", "ωB97M-V": 472.4, "PBE0-D3(BJ)": 474.0, "r²SCAN-D4": 479.9, "ωB97M(2)": 476.7, "CCSD(T)": 470.5}, {"member": "Ta(NtBu)Br3 (X = Br)", "note": "It's within the check.", "ωB97M-V": 394.5, "PBE0-D3(BJ)": 407.6, "r²SCAN-D4": 412.4, "ωB97M(2)": 414.2, "CCSD(T)": 409.5}, {"member": "Ta(NtBu)I3 (X = I)", "note": "It's within the check.", "ωB97M-V": 314.9, "PBE0-D3(BJ)": 334.2, "r²SCAN-D4": 331.5, "ωB97M(2)": 343.2, "CCSD(T)": 337.4}, {"member": "Ta(NtBu)(NH2)3 (X = NH2, amido)", "ωB97M-V": 427.1, "PBE0-D3(BJ)": 417.9, "r²SCAN-D4": 411.4, "ωB97M(2)": 430.9, "CCSD(T)": 423.9}, {"member": "Ta(NtBu)(NMe2)3 (X = NMe2, dimethylamido)", "ωB97M-V": 381.2, "PBE0-D3(BJ)": 369.6, "r²SCAN-D4": 357.1, "ωB97M(2)": 390.6}, {"member": "Ta(NtBu)(NEtMe)3 (X = NEtMe, ethylmethylamido)", "ωB97M-V": 380.4, "PBE0-D3(BJ)": 368.9, "r²SCAN-D4": 354.7, "ωB97M(2)": 389.9}, {"member": "Ta(NtBu)(NEt2)3 (X = NEt2, diethylamido)", "ωB97M-V": 377.8, "PBE0-D3(BJ)": 366.9, "r²SCAN-D4": 350.8, "ωB97M(2)": 386.5}, {"member": "Ta(NtBu)(OH)3 (X = OH, hydroxo)", "ωB97M-V": 519.8, "PBE0-D3(BJ)": 511.3, "r²SCAN-D4": 516.3, "ωB97M(2)": 523.1, "CCSD(T)": 522.6}, {"member": "Ta(NtBu)(OMe)3 (X = OMe, methoxo)", "ωB97M-V": 465.3, "PBE0-D3(BJ)": 453.6, "r²SCAN-D4": 453.4, "ωB97M(2)": 473.4, "CCSD(T)": 478.1}, {"member": "Ta(NtBu)(OEt)3 (X = OEt, ethoxo)", "ωB97M-V": 466.6, "PBE0-D3(BJ)": 454.4, "r²SCAN-D4": 453.4, "ωB97M(2)": 475.5, "CCSD(T)": 480.5}, {"member": "Ta(NtBu)(OiPr)3 (X = OiPr, isopropoxo)", "ωB97M-V": 483.3, "PBE0-D3(BJ)": 470.0, "r²SCAN-D4": 467.3, "ωB97M(2)": 488.5}, {"member": "Ta(NtBu)(OtBu)3 (X = OtBu, tert-butoxo)", "ωB97M-V": 487.6, "PBE0-D3(BJ)": 473.5, "r²SCAN-D4": 470.6, "ωB97M(2)": 492.9}], "agreement": {"margin": 4.0, "all methods": {"on_each_member's_sign": {"agree": 16, "disagree": 0}, "on_each_pair's_order": {"agree": 107, "disagree": 7, "too_close_to_tell": 6}}, "PBE0-D3(BJ) against ωB97M-V": {"on_each_member's_sign": {"agree": 16, "disagree": 0}, "on_each_pair's_order": {"agree": 111, "disagree": 1, "too_close_to_tell": 8}, "mean_difference": -6.92, "mean_absolute_difference_as_percent_of_the_mean_size": 2.6, "mean_absolute_difference_in_changes_between_members_as_percent_of_their_mean_size": 9.2}, "r²SCAN-D4 against ωB97M-V": {"on_each_member's_sign": {"agree": 16, "disagree": 0}, "on_each_pair's_order": {"agree": 109, "disagree": 5, "too_close_to_tell": 6}, "mean_difference": -10.2, "mean_absolute_difference_as_percent_of_the_mean_size": 3.8, "mean_absolute_difference_in_changes_between_members_as_percent_of_their_mean_size": 17.3}, "ωB97M(2) against ωB97M-V": {"on_each_member's_sign": {"agree": 16, "disagree": 0}, "on_each_pair's_order": {"agree": 112, "disagree": 1, "too_close_to_tell": 7}, "mean_difference": 7.38, "mean_absolute_difference_as_percent_of_the_mean_size": 1.8, "mean_absolute_difference_in_changes_between_members_as_percent_of_their_mean_size": 7.8}, "CCSD(T) against ωB97M-V": {"on_each_member's_sign": {"agree": 11, "disagree": 0}, "on_each_pair's_order": {"agree": 49, "disagree": 2, "too_close_to_tell": 4}, "mean_difference": 5.45, "mean_absolute_difference_as_percent_of_the_mean_size": 1.8, "mean_absolute_difference_in_changes_between_members_as_percent_of_their_mean_size": 9.2}}}, {"quantity": "the length of the bond that breaks, in Å", "methods_and_checks": ["Relaxed in PBE0-D3(BJ), in the DFT code. On 33 measured gas-phase bond lengths, PBE0-D3(BJ) is off by a mean of 0.009 Å (0.5%), and passes the marks that were set beforehand."], "members": [{"member": "Ta(NtBu)H3 (X = H)", "PBE0-D3(BJ)": 1.781}, {"member": "Ta(NtBu)Me3 (X = Me)", "PBE0-D3(BJ)": 2.153}, {"member": "Ta(NtBu)Et3 (X = Et)", "PBE0-D3(BJ)": 2.157}, {"member": "Ta(NtBu)F3 (X = F)", "PBE0-D3(BJ)": 1.873}, {"member": "Ta(NtBu)Cl3 (X = Cl)", "PBE0-D3(BJ)": 2.286}, {"member": "Ta(NtBu)Br3 (X = Br)", "PBE0-D3(BJ)": 2.433}, {"member": "Ta(NtBu)I3 (X = I)", "PBE0-D3(BJ)": 2.642}, {"member": "Ta(NtBu)(NH2)3 (X = NH2, amido)", "PBE0-D3(BJ)": 1.991}, {"member": "Ta(NtBu)(NMe2)3 (X = NMe2, dimethylamido)", "PBE0-D3(BJ)": 1.995}, {"member": "Ta(NtBu)(NEtMe)3 (X = NEtMe, ethylmethylamido)", "PBE0-D3(BJ)": 2.015}, {"member": "Ta(NtBu)(NEt2)3 (X = NEt2, diethylamido)", "PBE0-D3(BJ)": 2.004}, {"member": "Ta(NtBu)(OH)3 (X = OH, hydroxo)", "PBE0-D3(BJ)": 1.909}, {"member": "Ta(NtBu)(OMe)3 (X = OMe, methoxo)", "PBE0-D3(BJ)": 1.895}, {"member": "Ta(NtBu)(OEt)3 (X = OEt, ethoxo)", "PBE0-D3(BJ)": 1.898}, {"member": "Ta(NtBu)(OiPr)3 (X = OiPr, isopropoxo)", "PBE0-D3(BJ)": 1.894}, {"member": "Ta(NtBu)(OtBu)3 (X = OtBu, tert-butoxo)", "PBE0-D3(BJ)": 1.893}]}]}